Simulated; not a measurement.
{"formula": "CuMg14ZnO16", "space_group": "P4/mmm", "property": "electronic permittivity and Born charges", "method": {"name": "HSE06 perturbation theory, with the ions held, on the structure from r²SCAN, in its magnetic order and averaged over that order's domains", "program": "dft", "known_error": "In our tests of HSE06 on 15 magnetic insulators, beside four in which it gave no value or didn't finish, the electronic permittivity was typically 6% from the measured one, and no crystal's mean error was much over 10%, except in two compounds of Eu, whose values were 20 and 51% too high."}, "notes": ["The indices and the reflectance, at normal incidence, hold well below the gap and above the vibrations, and the polarisability is by Clausius and Mossotti's relation. A single permittivity is a mean over directions, and the single index and the reflectance follow from the mean electronic permittivity. The principal indices are listed lowest first, and the birefringence is their spread.", "Tensors have x along a and y in the plane of a and b, and a Born tensor is that of the atom at its site's listed position, with a row for each direction of the field. An element's sites are numbered in the structure's order.", "The structure's stability wasn't tested in HSE06.", "The remaining notes are on the crystal's structure and ground state.", "r²SCAN can choose the wrong magnetic order, or give one to a crystal that really has none."], "caution": "Some of these results are doubtful; see the notes after them.", "values": {"electronic_permittivity": 3.22, "refractive_index": 1.79, "principal_refractive_indices": [1.783, 1.783, 1.817], "birefringence": 0.034, "reflectance_below_the_gap": 0.081, "electronic_polarisability_Å3_per_formula_unit": 30.3, "electronic_permittivity_tensor": [[3.18, 0, 0], [0, 3.18, 0], [0, 0, 3.3]], "born_charges_e": [{"site": "Cu", "mean": 2.05, "tensor": [[1.93, 0, 0], [0, 1.93, 0], [0, 0, 2.28]]}, {"site": "Mg1", "mean": 2.1, "tensor": [[2.11, 0, 0], [0, 2.22, 0], [0, 0, 1.98]]}, {"site": "Mg2", "mean": 2.0, "tensor": [[2.01, 0.15, 0], [0.15, 2.01, 0], [0, 0, 1.99]]}, {"site": "Mg3", "mean": 2.0, "tensor": [[2.01, 0, 0], [0, 1.98, 0], [0, 0, 2.0]]}, {"site": "Mg4", "mean": 2.01, "tensor": [[2.01, 0, 0], [0, 2.01, 0], [0, 0, 2.0]]}, {"site": "Zn", "mean": 2.25, "tensor": [[2.2, 0, 0], [0, 2.2, 0], [0, 0, 2.36]]}, {"site": "O1", "mean": -2.02, "tensor": [[-1.71, 0, 0], [0, -1.71, 0], [0, 0, -2.64]]}, {"site": "O2", "mean": -2.08, "tensor": [[-1.9, 0, 0], [0, -1.9, 0], [0, 0, -2.45]]}, {"site": "O3", "mean": -2.05, "tensor": [[-2.05, 0, 0], [0, -2.11, 0], [0, 0, -2.01]]}, {"site": "O4", "mean": -1.98, "tensor": [[-1.99, -0.06, 0], [-0.06, -1.99, 0], [0, 0, -1.98]]}, {"site": "O5", "mean": -2.03, "tensor": [[-2.27, 0, 0], [0, -1.89, 0], [0, 0, -1.92]]}, {"site": "O6", "mean": -2.07, "tensor": [[-2.22, 0, 0], [0, -2.01, 0], [0, 0, -1.98]]}]}, "structure": {"cell": {"a": 8.431, "c": 4.202}, "sites": [["Cu", "1a", 0, 0, 0], ["Mg", "2f", 0, 0.5, 0], ["Mg", "4j", 0.2495, 0.2495, 0], ["Mg", "4m", 0.2495, 0, 0.5], ["Mg", "4o", 0.2498, 0.5, 0.5], ["Zn", "1c", 0.5, 0.5, 0], ["O", "1b", 0, 0, 0.5], ["O", "1d", 0.5, 0.5, 0.5], ["O", "2e", 0, 0.5, 0.5], ["O", "4k", 0.2498, 0.2498, 0.5], ["O", "4l", 0.2523, 0, 0], ["O", "4n", 0.2469, 0.5, 0]], "relaxed_in": "r²SCAN", "starting_structure": "a calculated one from the Alexandria database"}, "ground_state": {"method": "r²SCAN", "program": "dft", "energy_above_hull_meV_per_atom": 22, "magnetic_order": "antiferromagnetic"}, "notes_on_the_results": {"notes": ["Where the gap without exact exchange is narrow or closed, as it is here, HSE06's electronic permittivity can be far off.", "The remaining notes are on the crystal's structure and ground state.", "A distortion to a lower symmetry strains the crystal by up to 0.9% and shifts atoms by up to 0.07 Å, which is averaged out in the structure that is given.", "Without a U, the gap in r²SCAN of a compound with moments on an open d shell can be several times too narrow."]}, "run_times": {"this_property": ["HSE06 single point (64 atoms, 3×3×3 k-mesh, spin-polarised): 5.2 min on 16 vCPUs (Intel Xeon).", "HSE06 DFPT permittivity and Born charges with their ground state (64 atoms, 3×3×3 k-mesh, further k-points of its own for the field's response, spin-polarised): 39 min on 32 vCPUs (Intel Xeon).", "Together these used 22 vCPU-hours."]}}